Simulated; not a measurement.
{"formula": "C14H21NO3", "space_group": "P2_1", "property": "refractive index and optical absorption", "method": {"name": "r²SCAN+rVV10 by independent particles, moved to HSE06's gap, without excitons, local fields, phonons or spin–orbit coupling", "program": "dft", "known_error": "In our tests on three crystals of molecules or rare-gas atoms the refractive index was 6 to 9% too high, partly because their relaxed cells are denser than the measured ones."}, "notes": ["Local fields, which are strong in a molecule or a molecular ion, would lower the index most along its bonds, and can halve the birefringence, though they hardly changed a carbonate's.", "The onsets rest on HSE06's gap, which is too narrow in such crystals, and leave out excitons, which lower a real edge and so take back much of that error, or reverse it. In our two tests, that gap lay 0.3 and 0.4 eV above the measured edge of absorption.", "The remaining notes are on the crystal's structure and ground state.", "In a crystal of molecules, the gap in r²SCAN+rVV10 was typically 35 to 45% narrower than by G₀W₀ in our tests."], "values": {"refractive_index_at_long_wavelengths": 1.7, "electronic_permittivity": 2.88, "refractive_index_at_589_nm": 1.73, "refractive_index_at_589_nm_by_polarisation": {"at 41° from a": 1.56, "along b": 1.78, "at 27° from c": 1.83}, "birefringence_at_long_wavelengths": 0.232, "birefringence_at_589_nm": 0.265, "abbe_number": 28, "onset_of_direct_absorption_at_1_per_μm_eV": 4.6, "onset_above_band_gap_eV": 0.01, "onset_of_direct_absorption_at_10_per_μm_eV": 4.62, "direct_absorption_at_589_nm_per_μm": 0, "efficiency_of_an_ideal_solar_cell_0.5_μm_thick_by_direct_absorption_percent": 0.0}, "structure": {"cell": {"a": 8.664, "b": 6.531, "c": 11.333, "beta": 104.48}, "sites": [["C", "2a", 0.0066, 0, 0.3341], ["C", "2a", 0.0295, 0.6175, 0.3259], ["C", "2a", 0.06, 0.2964, 0.6354], ["C", "2a", 0.1853, 0.0153, 0.3926], ["C", "2a", 0.1789, 0.3021, 0.101], ["C", "2a", 0.2087, 0.6316, 0.3822], ["C", "2a", 0.2252, 0.8003, 0.9725], ["C", "2a", 0.2492, 0.5919, 0.9993], ["C", "2a", 0.272, 0.837, 0.3512], ["C", "2a", 0.2852, 0.8873, 0.8824], ["C", "2a", 0.3372, 0.4736, 0.9371], ["C", "2a", 0.3696, 0.7701, 0.8164], ["C", "2a", 0.3953, 0.5636, 0.8458], ["C", "2a", 0.4299, 0.8686, 0.7174], ["H", "2a", -0.0156, 0.0137, 0.2347], ["H", "2a", 0.0168, 0.9717, 0.65], ["H", "2a", 0.0086, 0.6182, 0.2264], ["H", "2a", 0.0568, 0.6276, 0.6367], ["H", "2a", 0.0478, 0.2892, 0.5368], ["H", "2a", 0.1096, 0.2748, 0.1673], ["H", "2a", 0.1202, 0.2284, 0.0146], ["H", "2a", 0.1872, 0.2842, 0.6791], ["H", "2a", 0.1561, 0.8887, 0.0221], ["H", "2a", 0.2073, 0.0099, 0.4923], ["H", "2a", 0.2332, 0.6183, 0.4818], ["H", "2a", 0.2344, 0.1601, 0.3699], ["H", "2a", 0.2726, 0.5078, 0.3498], ["H", "2a", 0.2572, 0.8451, 0.2523], ["H", "2a", 0.2663, 0.0478, 0.8596], ["H", "2a", 0.2991, 0.2406, 0.1348], ["H", "2a", 0.3627, 0.3142, 0.9594], ["H", "2a", 0.4625, 0.4693, 0.7977], ["H", "2a", 0.4697, 0.8347, 0.5022], ["H", "2a", 0.489, 0.991, 0.3856], ["H", "2a", 0.5047, 0.7316, 0.3728], ["O", "2a", 0.1808, 0.5185, 0.0859], ["O", "2a", 0.4199, 0.0598, 0.7074], ["O", "2a", 0.4876, 0.753, 0.6486], ["N", "2a", 0.447, 0.8507, 0.4073]], "relaxed_in": "r²SCAN+rVV10", "starting_structure": "a measured one from the Crystallography Open Database"}, "ground_state": {"method": "r²SCAN+rVV10", "program": "dft", "energy_above_hull_meV_per_atom": 109, "magnetic_order": "none"}, "notes_on_the_results": {"notes": ["Every transition is moved up by 0.80 eV, which makes the least direct gap 4.60 eV, as in HSE06. That is also its band gap, to within 0.02 eV.", "The transition across r²SCAN+rVV10's least direct gap, at Γ, is weak: its Kane energy 2|p|²/m is 0.60 eV, as a mean over polarisations. The first transition at that point whose mean Kane energy is 1 eV or more lies 0.35 eV higher. But absorption is strong just above that gap, so the transition across the least direct gap doesn't describe the edge.", "Some polarisation reaches 1 per μm at 4.60 eV, and at 4.89 eV all of them do, a spread of 0.29 eV. The first polarisation lies along b and the last at 38° from a, 90° apart.", "Up to 12 eV, the mean ε₂, smoothed by 0.1 eV, has peaks of 3.9 at 4.9 eV, 2.0 at 5.4 eV, 2.5 at 6.1 eV and 1.3 at 8.2 eV.", "The remaining notes are on the crystal's structure and ground state.", "Its volume ends 8% smaller than in the measured structure from which it began. The calculation leaves out thermal and zero-point expansion."]}, "run_times": {"this_property": ["HSE06 single point with band energies (78 atoms, 12 k-points, bands at 6 k-points): 70 s on 16 vCPUs (Intel Xeon).", "r²SCAN+rVV10 single point with independent-particle optics (78 atoms, 36 k-points, 18-point k-mesh for the optics, 266 bands, k·p interpolation between the k-points): 88 s on 16 vCPUs (Intel Xeon).", "r²SCAN+rVV10 single point with independent-particle optics (78 atoms, 36 k-points, 1 k-point for the optics, 110 empty bands): 62 s on 16 vCPUs (Intel Xeon).", "Together these used 59 vCPU-minutes."]}}